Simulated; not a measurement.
{"formula": "Ag2BeSiSe4", "space_group": "I-4", "property": "point defect", "of": {"defect": "Ni on Be's site"}, "method": {"name": "r²SCAN supercell at one k-point, searched from several starting structures in PBEsol, corrected for its size, and set against HSE06's band edges", "program": "VASP 6.6.1, with our DFT code for the band edges and the permittivity, and pydefect 0.10.1 for the correction", "known_error": "Twenty-nine levels of Ti to Cu, nearly all in tetrahedral semiconductors, were 0.2 eV from measured ones on average, but both in gaps of over 3.5 eV were 0.8 too high; formation energies were 0.5 eV off for Schottky and Frenkel pairs, nearly all in halides, and a like calculation of neutral oxygen vacancies was 0.8 eV off."}, "notes": ["Charges from +4 to −2 were calculated, in a supercell of 48 atoms whose images lie 10.7 Å apart. There, at one mean-value k-point, away from Γ, VASP relaxed 30 defect structures with PBEsol, and then, with r²SCAN, the best at each charge that the defect held. A relaxation stops, often at its first step in the second functional, once it is predicted to gain under 4 meV more in the first or 8 meV in the second, and that gain is counted. One that runs out of steps may have up to 50 meV left. The size correction (after Kumagai and Oba) uses a static permittivity of 8.9 to 9.6 by axis.", "Where Ni has a partly filled d or f shell, its levels are less sure, since r²SCAN misplaces such a shell.", "An electron that might trap itself beside it wasn't sought. Only the nearest neighbours are listed, so longer bonds may be left out. HSE06 often makes so wide a gap too narrow, by a few tenths of an eV or, in the widest, by over 2 eV, so levels may lie further from one edge or both than is given, and one just inside the true gap may be missed. The edges' error also passes into the formation energies of charged states, and of those with a shallow or localised carrier.", "The remaining notes are on the crystal's structure and ground state.", "r²SCAN puts Cu's and Ag's filled d levels too high, so such a compound's gap is typically 0.6 to 1.1 eV too narrow, and can close."], "caution": "Some of these results are doubtful; see the notes after them.", "structure": {"cell": {"a": 5.907, "c": 10.243}, "sites": [["Ag", "2a", 0, 0, 0], ["Ag", "2c", 0, 0.5, 0.25], ["Be", "2b", 0, 0, 0.5], ["Si", "2d", 0, 0.5, 0.75], ["Se", "8g", 0.1946, 0.2484, 0.6219]], "relaxed_in": "r²SCAN", "starting_structure": "a calculated one from the Alexandria database"}, "values": {"host_band_gap_eV": 2.44, "stable_charges": [1, 0, -1], "transition_levels": [{"charges": "+1/0", "above_valence_band_eV": 0.4, "below_conduction_band_eV": 2.04}, {"charges": "0/-1", "above_valence_band_eV": 1.68, "below_conduction_band_eV": 0.76}], "formation_energy_with_fermi_level_at_valence_band_top_eV": {"+1": -0.12, "0": 0.27, "-1": 1.95, "-2": 4.66}, "formation_energy_with_fermi_level_in_mid_gap_eV": 0.27, "growth_for_these_energies": {"favours_the_defect": "most", "chemical_potentials_from_elements_at_0_K_eV": {"Ni": -0.37, "Be": -1.51}, "in_equilibrium_with": ["the phases into which the crystal would decompose, in its place", "solid BeSe from the Materials Project", "solid SiSe₂ (structure by analogy)", "solid Ni₃Se₄ from the Materials Project", "solid Ni₂Si from the Materials Project"]}, "unpaired_electrons": {"+1": 3, "0": 2, "-1": 1}, "capture_of_a_carrier": {"charge_before": -1, "captures": "hole", "zero_phonon_line_eV": 1.68, "relaxation_energy_eV": 0.17, "mean_phonon_energy_meV": 30, "huang_rhys_factor": 5.5, "classical_barrier_to_nonradiative_capture_eV": 3.41, "emission_peak_if_radiative_eV": 1.51, "emission_width_at_300_K_eV": 0.23}}, "ground_state": {"method": "r²SCAN", "program": "our DFT code", "energy_above_hull_meV_per_atom": 17, "magnetic_order": "none"}, "notes_on_the_results": {"notes": ["Aligned by the mean electrostatic potential, HSE06's valence-band top lies 0.39 eV below r²SCAN's, and its conduction-band bottom 0.17 eV above r²SCAN's, whose gap is 1.87 eV with the supercell's settings. Unless it is said below, a deep level stays put while those edges move, so its depth changes by that edge's shift.", "At a charge of 0, with two unpaired electrons and 75% of the atoms' spin on one Ni, it has 4 Se at 2.35 to 2.39 Å, where Be had 4 Se at 2.24 Å. At a charge of −1, with one unpaired electron and 88% of the atoms' spin on one Ni, it has 4 Se at 2.33 to 2.37 Å, where Be had 4 Se at 2.24 Å. At a charge of +1, with three unpaired electrons and 53% of the atoms' spin on one Ni, it has 4 Se at 2.34 Å, where Be had 4 Se at 2.24 Å.", "These energies put the crystal 17 meV per atom above its competing phases of other formulas, which is within the functional's error, so it is taken as level with them, which narrows the chemical potentials' range or fixes them.", "At a charge of −1 the defect can capture a hole from the valence-band top, which frees 1.68 eV. The atoms then move, by 3.0 amu^½ Å in mass-weighted distance, and give 0.17 eV to phonons, so the emission peaks at 1.51 eV. Of that relaxation, 0.07 eV is the correction for the cell's size, mostly for the ions' polarisation beyond it. The motion and its forces are only those within the cell. By the forces that set off that motion, the phonons' mean energy is 30 meV, and so the Huang–Rhys factor is 5.5. That makes the band 0.17 eV wide at half its height in the cold, and 0.23 eV at 300 K. The two states' parabolas cross 3.4 eV up, which is the classical barrier to capture without light. Any error in HSE06's gap passes into these energies. Stiff modes rule the phonons' mean energy, so the Huang–Rhys factor is a lower bound. This isn't the light of a transition within Ni's own d or f shells, which wasn't calculated. In our tests in GaN, this method's emission peaks were 0.15 to 0.9 eV too low.", "These numbers aren't settled, and are only for information. With the Fermi level at the valence-band top, the formation energy came out at 1.84 eV at a charge of +4.", "With the Fermi level less than 0.12 eV above the valence-band top, or less than 0.49 eV below the conduction-band bottom, its energy is below zero, so it would form until it had pushed the Fermi level back."]}, "run_times": {"this_property": ["Our DFT code, r²SCAN single point (8 atoms, 4×4×4 k-mesh): 11 s on 4 vCPUs (AMD EPYC).", "Our DFT code, HSE06 single point with band energies (8 atoms, 4×4×4 k-mesh, bands at 2 k-points): 35 s on 16 vCPUs (AMD EPYC).", "Our DFT code, r²SCAN single point with band energies (8 atoms, 5×5×5 k-mesh, bands at 4 k-points): 9 s on 4 vCPUs (AMD EPYC).", "Our DFT code, r²SCAN DFPT Γ-point phonons, permittivity and Born charges with their ground state (8 atoms, 5×5×5 k-mesh, further k-points of its own for the field's response): 58 s on 16 vCPUs (AMD EPYC).", "pydefect, finite-size charge corrections, 34 runs: 1 to 3 s each on 4 vCPUs (AMD EPYC), summing to 77 s.", "Its runs, timed or not, include those on the perfect crystal, and any on an element, but not those behind its hull of competing phases."]}}